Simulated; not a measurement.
{"formula": "Pb4VO5(BO3)", "space_group": "P2_1/c", "property": "relaxed structure and formation energy", "method": {"name": "r²SCAN", "program": "dft", "known_error": "On oxides and halides in our tests, it missed measured formation enthalpies by 0.07 eV per atom and volumes by 1% on average. Its competing phases and elements may have used any of our builds. Put on one zero, their energies agreed within 0.13 meV per atom in nine of ten, but about one magnetic run in fifty ended in another state."}, "notes": ["A learned potential took the relaxation's first steps, and DFT finished it. No distortion of lower symmetry was looked for, except any that an order of spins or orbitals brings, so the crystal may be unstable against one.", "The values with spin–orbit coupling rest on a further run, with no atom moved. All the others leave it out. In our tests on four compounds of Pb, formation energies lay 0.12 eV per atom below measured enthalpies on average without the coupling, and 0.03 below with it.", "The hull is built from a list of measured and predicted phases of these elements, in the same method. Most of those were relaxed by a learned potential and then loosely by DFT, which in a few left the potential's cell as it was.", "In our tests the cohesive energies of 22 transition metals missed by 0.4 eV per atom on average, and a compound carries its elements' errors in proportion.", "Without spin–orbit coupling, which lowers free atoms of Tl, Pb, Bi and Po, the cohesive energy is too high.", "A label such as Pb1 counts that element's sites, in the structure's order.", "Our list of phases has no other structure of this formula, so none was compared.", "In our tests on thirteen oxides of pentavalent V, the gap in r²SCAN was from 13% narrower than the measured one to 30% wider, and more often wider.", "With spin–orbit coupling a gap in r²SCAN is usually too narrow, so it needn't be nearer the real one than the gap without."], "caution": "Some of these results are doubtful; see the notes after them.", "structure": {"cell": {"a": 10.442, "b": 7.143, "c": 12.964, "beta": 113.03}, "sites": [["Pb", "4e", 0.0433, 0.1908, 0.4229], ["Pb", "4e", 0.2555, 0.0103, 0.798], ["Pb", "4e", 0.2639, 0.5142, 0.7685], ["Pb", "4e", 0.3558, 0.7297, 0.0669], ["V", "4e", 0.3965, 0.2453, 0.1003], ["B", "4e", 0.037, 0.7378, 0.3584], ["O", "4e", 0.0251, 0.1285, 0.5982], ["O", "4e", 0.036, 0.0952, 0.2106], ["O", "4e", 0.1783, 0.7496, 0.8831], ["O", "4e", 0.2045, 0.7122, 0.1653], ["O", "4e", 0.2834, 0.0612, 0.0856], ["O", "4e", 0.3145, 0.0995, 0.4943], ["O", "4e", 0.429, 0.1406, 0.7229], ["O", "4e", 0.4492, 0.6707, 0.4046]], "relaxed_in": "r²SCAN", "before_relaxation": {"source": "a calculated one from the Materials Project", "space_group": "P2_1/c", "cell": {"a": 10.602, "b": 7.244, "c": 13.135, "beta": 112.97}, "sites": [["Pb", "4e", 0.0439, 0.1903, 0.4237], ["Pb", "4e", 0.2529, 0.0097, 0.7962], ["Pb", "4e", 0.2607, 0.5144, 0.7652], ["Pb", "4e", 0.3563, 0.73, 0.066], ["V", "4e", 0.3985, 0.2452, 0.0983], ["B", "4e", 0.0384, 0.7342, 0.3606], ["O", "4e", 0.0243, 0.1324, 0.597], ["O", "4e", 0.0323, 0.0886, 0.2047], ["O", "4e", 0.1779, 0.7499, 0.8828], ["O", "4e", 0.2026, 0.7124, 0.1634], ["O", "4e", 0.2819, 0.0626, 0.0823], ["O", "4e", 0.3194, 0.0988, 0.4912], ["O", "4e", 0.4311, 0.139, 0.7217], ["O", "4e", 0.4468, 0.6663, 0.4057]]}}, "values": {"formation_energy_eV_per_atom": -1.904, "energy_above_hull_meV_per_atom": 0, "cohesive_energy_eV_per_atom": 5.11, "band_gap_eV": 3.18, "gap_is_direct": true, "least_direct_gap_eV": 3.18, "density_g_per_cm3": 7.6, "volume_Å3_per_atom": 15.89, "magnetic_order": "none", "formation_energy_with_spin_orbit_eV_per_atom": -1.818, "band_gap_with_spin_orbit_eV": 3.06, "least_direct_gap_with_spin_orbit_eV": 3.09, "dimensions_of_bonding": 3, "is_polar": false, "nearest_neighbours_Å": {"B–O": 1.37, "V–O": 1.7, "Pb–O": 2.25}, "neighbours": {"Pb1": "5 O (3 at 2.37 to 2.40 and 2 at 2.69 to 2.81 Å) [1 more O at 3.12 Å]", "Pb2": "5 O (4 at 2.25 to 2.55 and 1 at 2.89 Å) [1 more O at 3.10 Å]", "Pb3": "5 O at 2.31 to 2.88 Å [1 more O at 3.04 Å]", "Pb4": "6 O at 2.38 to 2.92 Å [1 more O at 3.23 Å]", "V": "4 O at 1.70 to 1.73 Å [VO₄ tetrahedron]", "B": "3 O (1 at 1.37, 1 at 1.38 and 1 at 1.39 Å)", "O1": "1 B at 1.39 Å and 3 Pb (1 at 2.37, 1 at 2.40 and 1 at 2.89 Å)", "O2": "1 B at 1.37 Å and 2 Pb at 2.33 and 2.81 Å", "O3": "1 B at 1.38 Å and 3 Pb (1 at 2.38, 1 at 2.46 and 1 at 2.62 Å)", "O4": "4 Pb (1 at 2.25, 1 at 2.31 and 2 at 2.39 Å)", "O5": "1 V at 1.73 Å and 2 Pb at 2.52 and 2.53 Å", "O6": "1 V at 1.71 Å and 3 Pb (1 at 2.51, 1 at 2.69 and 1 at 2.88 Å)", "O7 and O8": "1 V at 1.70 to 1.72 Å and 2 Pb (1 at 2.34 to 2.55 and 1 at 2.74 to 2.92 Å)"}, "shortest_distances_of_other_pairs_Å": {"Pb–B": 3.22, "Pb–V": 3.49, "Pb–Pb": 3.57}, "lowest_mixture_of_other_formulas": [{"formula": "Pb4V2O9", "space_group": "Pnma", "share_of_atoms": 0.536, "formation_energy_eV_per_atom": -1.981}, {"formula": "Pb8O3(B2O5)(BO3)2", "space_group": "Aea2", "share_of_atoms": 0.464, "formation_energy_eV_per_atom": -1.81, "structure_is_from": "the Materials Project"}], "energy_above_that_mixture_meV_per_atom": -2}, "notes_on_the_results": {"notes": ["Through its 5 to 6 O, each Pb shares edges with 3 to 4 Pb, and corners with 1 to 4 Pb (Pb–O–Pb 99 to 124°), 1 to 4 V and 1 to 3 B. Through its 4 O, V shares corners with 9 Pb. Through its 3 O, B shares corners with 8 Pb.", "The formation energy is relative to fcc Pb, bcc V, α-rhombohedral B and O₂ molecules.", "The relaxed crystal is itself among the listed phases, one from the Materials Project, and the Materials Project or the COD lists a sample in its space group.", "No moments survive from a start with parallel spins.", "The band gap is direct, at a point near k = (0.5, 0.23, 0). Here k is in the reciprocal axes of the conventional cell.", "Its band edges weren't searched for again with spin–orbit coupling, so its gap with that may be too wide."]}, "run_times": {"relaxation_and_ground_state": ["The learned potential PET-OMat, first guess at the structure, which DFT may not use (56 atoms): 13 s on 4 vCPUs (Intel Xeon).", "r²SCAN single point, 3 runs (56 atoms): from 12 s (9 k-points) to 37 s (12 k-points, spin-polarised) on 16 vCPUs (Intel Xeon), summing to 79 s.", "r²SCAN relaxation (56 atoms, 12 k-points, 8 steps): 21 s on 16 vCPUs (AMD EPYC).", "r²SCAN single point with band energies, 3 runs (56 atoms, 12 k-points): from 14 s (bands at 15 k-points) to 61 s (bands at 32 k-points) on 16 vCPUs, summing to 1.9 min.", "r²SCAN+SOC single point with band energies (56 atoms, 9 k-points, bands at 12 k-points): 81 s on 16 vCPUs (Intel Xeon).", "Together these used 79 vCPU-minutes."]}}